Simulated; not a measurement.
{"property": "binding energies and charge levels of a defect pair", "host": "α-quartz SiO₂", "formula": "SiO2", "space_group": "P3_221", "defect": "F on a site of O next to Mg on a site of Si", "symbol": "F_O–Mg_Si", "method": "The defects' values and the gaps are calculated by DFT, and not measured. The main ones are the hybrid HSE06's, with PBE0's and r²SCAN's beside them where those were obtained. The program is the DFT code, a plane-wave PAW code, at 420 eV, with one mean-value k-point in each supercell. In every functional the cell is held at r²SCAN's lattice, and the host's sites and the distances between them are r²SCAN's. At each charge r²SCAN relaxed many starts in the small cell (sites, bonds made or broken, spins and random moves), and the best of those in the main cell. HSE06 then relaxed the best few at the charges that might be stable, with further starts where a carrier might settle on one atom. PBE0, whose gap is wider, relaxed HSE06's lowest states again. Charged cells have Kumagai and Oba's correction (Phys. Rev. B 89, 195205), by our own code, with the static permittivity. Band edges are the perfect crystal's in the same functional, a hybrid's from a coarse mesh plus r²SCAN's change to a fine one, and they aren't shifted to the measured gap. As a check of the size, r²SCAN's lowest structures were relaxed again in the large cell. There is no spin–orbit coupling, dispersion term or vibrational energy. Each run's spin is collinear and fixed. Open shells with no net spin were tried only on dangling bonds in a covalent crystal, or where some moments had turned over by themselves. Holes on separate anions were mostly tried only with parallel spins, so their net spin is undecided.", "known_error": "Against 60 measured levels of pairs, most of them in Si and none a deep one in an oxide, this method's HSE06 missed by 0.09 eV on average and by at most 0.42, so close levels or spins may be in the wrong order, and 14 of the 60 came out metastable or at or beyond a band's edge. Against 18 measured binding energies HSE06 missed by 0.21 eV on average and by at most 0.74, nearly always binding too strongly. Other functionals' values weren't checked against measurements. Levels in wide-gap oxides and nitrides are probably less sure, since they move with the share of exact exchange. The large cell moved about 95% of r²SCAN's levels and bindings by 0.09 eV or less, though it tends to move a layered host's further. Searching 61 defects again, with three times the random moves, found a lower state in HSE06 for 5 of them, by 0.2 to 0.5 eV, and at 7 of 183 stable charges.", "definitions": "The two parts are nearest neighbours of their kinds of site, and an interstitial lies beside its partner or on an atom beside it. A binding energy is the separate parts' energy less the pair's, so it's positive where they attract. At a fixed charge the parts share it in the cheapest way that their counted states allow, which may leave a hole (h⁺) or an electron (e⁻) to the crystal. At a given Fermi level each has its own stable charge, and electrons come and go at that level. A neutral defect is the lowest of its neutral state and its charged ones with their carriers given to the crystal, at the band's edge or self-trapped. Each charge has the lowest sites, shape and spin that were found for it, so a level may join states on unlike sites. Levels are thermodynamic. Stable charges, structures and unlabelled values are HSE06's. A level at or just beyond an edge is of a localised state, and may lie inside the real gap, above all where HSE06's is too narrow. Another functional's values are for the same charges, from its own valence band, and may lie outside its own gap. They're left out where no such state was obtained in it, or its lowest isn't counted. A state isn't counted if a carrier has over 30% of its weight spread on the far half of the atoms, so shallow, hydrogen-like levels are missing, and such a donor or acceptor shows as charged across the gap. Nor is one in which the host breaks down at an extreme charge, by joining its anions with more holes than the parts bring or by further atoms leaving their sites, though most that have a milder charge's shape do count, as do most pairs with v_O at +2. Such states weren't searched in full. A state's energy is its cell's less the perfect cell's, with its electrons exchanged at the valence band's top and no reservoir for its atoms. Its nearest atoms are in Å from its middle. An atom's moment is the spin in its share of the cell, which can be a neighbour's dangling bond's. A small v is a vacancy.", "notes_with_values_in_HSE06_unless_they_name_another_method": ["Some of these results are doubtful; see the notes after them."], "band_gap_eV": {"HSE06": 7.78, "PBE0": 8.55, "r2SCAN": 6.6}, "binding_energies": {"at_fixed_charge": [{"reaction": "F_O(+1) + Mg_Si(+1) → F_O–Mg_Si(+2)", "binding_eV": {"HSE06": 1.47, "r2SCAN": 1.32, "r2SCAN_in_the_large_cell": 1.46}}, {"reaction": "F_O(+1) + Mg_Si(0) → F_O–Mg_Si(+1)", "binding_eV": {"HSE06": 2.15, "PBE0": 2.15, "r2SCAN": 1.98, "r2SCAN_in_the_large_cell": 1.98}}, {"reaction": "F_O(+1) + Mg_Si(-1) → F_O–Mg_Si(0)", "binding_eV": {"HSE06": 3.06, "PBE0": 3.06, "r2SCAN": 3.01, "r2SCAN_in_the_large_cell": 3.01}}, {"reaction": "F_O(+1) + Mg_Si(-2) → F_O–Mg_Si(-1)", "binding_eV": {"HSE06": 4.15, "PBE0": 4.14, "r2SCAN": 4.08, "r2SCAN_in_the_large_cell": 4.05}}], "by_fermi_level_in_HSE06": [{"fermi_level": "the valence band's top", "reaction": "F_O(+1) + Mg_Si(+1) → F_O–Mg_Si(+2)", "doubt": "Undecided, since in HSE06 it would move by -1.2 eV with the rearranged states that aren't counted.", "binding_eV": {"HSE06": 1.47}}, {"fermi_level": "mid-gap", "reaction": "F_O(+1) + Mg_Si(-2) → F_O–Mg_Si(-1)", "binding_eV": {"HSE06": 4.15}}, {"fermi_level": "the conduction band's bottom", "reaction": "F_O(-1) + Mg_Si(-2) → F_O–Mg_Si(-1) + 2 e⁻", "binding_eV": {"HSE06": -1.06}}], "between_neutral_defects_in_HSE06": {"binding_eV": {"HSE06": 6.38}, "with_their_carriers_in_the_crystal": []}, "further_apart_in_r2SCAN": {"charge": -1, "about": "Some pairings beyond nearest neighbours, on the nearest pair's kinds of site, each relaxed once at its spin, with no search. A negative energy means that it's bound more strongly.", "pairings": [{"sites_apart_Å": 3.53, "energy_above_the_nearest_pair_eV": {"r2SCAN": 2.16}}, {"sites_apart_Å": 3.53, "energy_above_the_nearest_pair_eV": {"r2SCAN": 2.25}}, {"sites_apart_Å": 3.62, "energy_above_the_nearest_pair_eV": {"r2SCAN": 2.6}}]}}, "stable_charges_in_HSE06": [2, 1, 0, -1], "charge_transition_levels": [{"transition": "(+2/+1)", "above_valence_band_eV": {"HSE06": 0.49, "PBE0": 0.89, "r2SCAN": -0.5, "r2SCAN_in_the_large_cell": -0.37}, "below_conduction_band_in_HSE06_eV": 7.29}, {"transition": "(+1/0)", "above_valence_band_eV": {"HSE06": 1.22, "PBE0": 1.62, "r2SCAN": 0.16, "r2SCAN_in_the_large_cell": 0.15}, "below_conduction_band_in_HSE06_eV": 6.56}, {"transition": "(0/-1)", "above_valence_band_eV": {"HSE06": 1.94, "PBE0": 2.33, "r2SCAN": 1.39, "r2SCAN_in_the_large_cell": 1.4}, "below_conduction_band_in_HSE06_eV": 5.84}], "levels_at_or_just_beyond_an_edge_in_HSE06": [{"transition": "(-1/-3)", "above_valence_band_eV": {"HSE06": 7.81, "PBE0": 8.2, "r2SCAN": 6.92, "r2SCAN_in_the_large_cell": 6.93}, "below_conduction_band_in_HSE06_eV": -0.02, "below_conduction_band_in_PBE0_eV": 0.35}], "parts_alone": {"F_O": {"stable_charges_in_HSE06": [1, -1], "charge_transition_levels": [{"transition": "(+1/-1)", "above_valence_band_eV": {"HSE06": 5.18, "PBE0": 5.58, "r2SCAN": 4.31, "r2SCAN_in_the_large_cell": 4.31}, "below_conduction_band_in_HSE06_eV": 2.6}], "levels_of_metastable_charges_between": [{"transition": "(+1/0)", "above_valence_band_eV": {"HSE06": 5.45, "PBE0": 5.85, "r2SCAN": 4.51, "r2SCAN_in_the_large_cell": 4.53}, "below_conduction_band_in_HSE06_eV": 2.33}, {"transition": "(0/-1)", "above_valence_band_eV": {"HSE06": 4.91, "PBE0": 5.3, "r2SCAN": 4.1, "r2SCAN_in_the_large_cell": 4.08}, "below_conduction_band_in_HSE06_eV": 2.88}]}, "Mg_Si": {"stable_charges_in_HSE06": [1, 0, -1, -2], "charge_transition_levels": [{"transition": "(+1/0)", "above_valence_band_eV": {"HSE06": 1.17, "r2SCAN": 0.16, "r2SCAN_in_the_large_cell": 0.15}, "below_conduction_band_in_HSE06_eV": 6.62}, {"transition": "(0/-1)", "above_valence_band_eV": {"HSE06": 2.14, "PBE0": 2.54, "r2SCAN": 1.19, "r2SCAN_in_the_large_cell": 1.19}, "below_conduction_band_in_HSE06_eV": 5.65}, {"transition": "(-1/-2)", "above_valence_band_eV": {"HSE06": 3.03, "PBE0": 3.41, "r2SCAN": 2.46, "r2SCAN_in_the_large_cell": 2.44}, "below_conduction_band_in_HSE06_eV": 4.76}]}}, "states": [{"method": "HSE06", "charge": 2, "stable_for_fermi_levels_eV": [0.0, 0.49], "net_spin_μB": 1, "structure": "One Mg lies between the sites, with 1 F at 2.00 Å and 5 O at 2.05 to 2.46 Å. One F lies on a 2-fold site of O, with 1 Si at 1.65 Å and 1 Mg at 2.00 Å. A 4-fold site of Si is empty, 1.77 Å from the Mg and 1.85 Å from the F. Those two atoms are 2.00 Å apart. Of the host's other atoms, these have drawn together: O–O from 2.65 to 1.45 Å. Its largest moments, in μB, are 0.85 on O.", "energy_eV": {"HSE06": -1525.741}, "of_which_Kumagai_Oba_correction_eV": 1.404, "nearest_atoms": ["Mg 0.48 0.41 0.90", "F -0.55 0.59 -0.81", "O 0.61 -2.01 -0.53", "O 1.57 -1.15 0.13", "Si -1.51 1.14 -2.03", "O -0.86 -1.08 1.46", "O -0.57 1.61 2.29", "O 1.27 2.47 0.85"], "next_state_found": {"method": "HSE06", "higher_by_eV": {"HSE06": 0.74}, "net_spin_μB": 3, "structure": "One Mg lies between the sites, with 5 O at 1.92 to 2.30 Å. One F lies on a 2-fold site of O, with 1 Si at 1.59 Å. A 4-fold site of Si is empty, 1.74 Å from the Mg and 1.65 Å from the F. Those two atoms are 3.35 Å apart. Its largest moments, in μB, are 0.89 on O, 0.83 on O and 0.82 on O."}}, {"method": "HSE06", "charge": 1, "stable_for_fermi_levels_eV": [0.49, 1.22], "net_spin_μB": 0, "structure": "One Mg lies between the sites, with 4 O at 1.85 to 2.48 Å and 1 F at 1.98 Å. One F lies on a 2-fold site of O, with 1 Si at 1.63 Å and 1 Mg at 1.98 Å. A 4-fold site of Si is empty, 1.58 Å from the Mg and 1.88 Å from the F. Those two atoms are 1.98 Å apart. Of the host's other atoms, these have drawn together: O–O from 2.65 to 1.45 Å.", "energy_eV": {"HSE06": -1525.252}, "of_which_Kumagai_Oba_correction_eV": 0.353, "nearest_atoms": ["Mg 0.33 0.29 0.92", "F -0.48 0.65 -0.85", "O 0.76 -1.91 -0.62", "O 1.69 -1.06 0.11", "Si -1.46 1.21 -2.03", "O -0.75 -1.09 1.53", "O -0.54 1.67 2.30"], "next_state_found": {"method": "HSE06", "higher_by_eV": {"HSE06": 0.29}, "net_spin_μB": 2, "structure": "One Mg lies on a 4-fold site of Si, with 3 O at 1.81 to 1.95 Å and 1 F at 1.89 Å. One F lies 0.40 Å from a 2-fold site of O, with 1 Si at 1.64 Å and 1 Mg at 1.89 Å. Those two atoms are 1.89 Å apart. Its largest moments, in μB, are 0.85 on O, 0.78 on O and 0.13 on O."}}, {"method": "HSE06", "charge": 0, "stable_for_fermi_levels_eV": [1.22, 1.94], "net_spin_μB": 1, "structure": "One Mg lies on a 4-fold site of Si, with 3 O at 1.82 to 1.99 Å and 1 F at 1.96 Å. One F lies on a 2-fold site of O, with 1 Si at 1.62 Å and 1 Mg at 1.96 Å. Those two atoms are 1.96 Å apart. Its largest moments, in μB, are 0.85 on O.", "energy_eV": {"HSE06": -1524.028}, "of_which_Kumagai_Oba_correction_eV": 0, "nearest_atoms": ["Mg 0.28 -0.86 0.37", "F -0.28 0.86 -0.37", "Si -1.27 1.35 -1.56", "O 0.45 -1.87 -1.13", "O -0.66 -1.28 1.87", "O 2.04 -0.31 1.10"], "next_state_found": {"method": "HSE06", "higher_by_eV": {"HSE06": 0.06}, "net_spin_μB": 1, "structure": "One Mg lies on a 4-fold site of Si, with 3 O at 1.81 to 1.96 Å and 1 F at 1.93 Å. One F lies 0.35 Å from a 2-fold site of O, with 1 Si at 1.62 Å and 1 Mg at 1.93 Å. Those two atoms are 1.93 Å apart. Its largest moments, in μB, are 0.78 on O and 0.11 on O."}}, {"method": "HSE06", "charge": -1, "stable_for_fermi_levels_eV": [1.94, 7.78], "net_spin_μB": 0, "structure": "One F lies on a 2-fold site of O, with 1 Si at 1.60 Å and 1 Mg at 2.07 Å. One Mg lies 0.31 Å from a 4-fold site of Si, with 3 O at 1.83 to 1.86 Å and 1 F at 2.07 Å. Those two atoms are 2.07 Å apart.", "energy_eV": {"HSE06": -1522.088}, "of_which_Kumagai_Oba_correction_eV": 0.353, "nearest_atoms": ["F 0.65 -0.36 0.71", "Mg -0.65 0.36 -0.71", "Si 1.12 -1.78 1.29", "O -1.60 1.66 0.17", "O -1.55 -1.22 -1.06", "O 0.64 0.86 -1.94"], "next_state_found": {"method": "HSE06", "higher_by_eV": {"HSE06": 0.04}, "net_spin_μB": 0, "structure": "One F lies on a 2-fold site of O, with 1 Si at 1.61 Å and 1 Mg at 2.01 Å. One Mg lies on a 4-fold site of Si, with 3 O at 1.85 to 1.86 Å and 1 F at 2.01 Å. Those two atoms are 2.01 Å apart."}}, {"method": "HSE06", "charge": -2, "stable_for_fermi_levels_eV": null, "net_spin_μB": 1, "structure": "One F lies 0.90 Å from a 2-fold site of O, with 1 Si at 1.79 Å and 1 Mg at 2.03 Å. One Mg lies on a 4-fold site of Si, with 3 O at 1.88 to 1.89 Å and 1 F at 2.03 Å. Those two atoms are 2.03 Å apart. Its largest moments, in μB, are 0.51 on Si and 0.14 on F.", "energy_eV": {"HSE06": -1513.537}, "of_which_Kumagai_Oba_correction_eV": 1.415}, {"method": "HSE06", "charge": -3, "stable_for_fermi_levels_eV": null, "net_spin_μB": 0, "structure": "One F lies between the sites, with 1 Si at 1.72 Å and 1 Mg at 2.23 Å. One Mg lies 0.40 Å from a 4-fold site of Si, with 3 O at 1.92 to 1.95 Å, 1 F at 2.23 Å and 1 Si at 2.62 Å. A 2-fold site of O is empty, 1.77 Å from the F and 1.25 Å from the Mg. Those two atoms are 2.23 Å apart.", "energy_eV": {"HSE06": -1506.476}, "of_which_Kumagai_Oba_correction_eV": 3.062}], "search": {"charges_tried": [-5, -4, -3, -2, -1, 0, 1, 2, 3], "r2SCAN_relaxations_in_the_small_cell": 630, "r2SCAN_relaxations_in_the_main_cell": 62, "HSE06_relaxations": 21}, "host_crystal": {"lattice": "relaxed in r²SCAN", "primitive_cell_Å": ["4.9208 0.0000 0.0000", "-2.4604 4.2615 0.0000", "0.0000 0.0000 5.4165"], "atoms_Å": ["Si 2.3079 0.0000 3.6110", "Si -1.1539 1.9987 1.8055", "Si 1.3064 2.2628 0.0000", "O -1.0889 3.1153 2.9720", "O 0.3069 1.7608 1.1665", "O 0.7820 3.6469 4.7775", "O 3.2424 0.6146 2.4444", "O 1.3715 1.1462 4.2499", "O 2.7673 2.5007 0.6389"], "static_permittivity_in_r2SCAN_xx_yy_zz": [4.4, 4.4, 4.6], "supercells": {"small": {"atoms": 72, "nearest_image_Å": 10.1}, "main": {"atoms": 144, "nearest_image_Å": 13, "matrix": [[-2, 1, 0], [-2, -3, 0], [2, 1, 2]], "k_point": [0.23, -0.23, -0.25]}, "large": {"atoms": 288, "nearest_image_Å": 16.9}}}, "notes_on_the_results": {"notes_with_values_in_HSE06_unless_they_name_another_method": ["F_O–Mg_Si(+2) has more bonds between the host's anions than at -1, so its further holes may be held by the rearranged host as much as by the defect.", "F_O–Mg_Si(+1) has more bonds between the host's anions than at -1, so its further holes may be held by the rearranged host as much as by the defect.", "F_O–Mg_Si(-3) has a charge correction of 3.1 eV, so its energy is less sure.", "F_O–Mg_Si(+3) has a state in which atoms of the host have joined or left their sites to take the further holes, which isn't counted. It would lie under the less positive charges for a Fermi level below 0.34 eV.", "F_O(0) has more of the host's atoms off their sites than at +1, so its further carriers may be held by the rearranged host as much as by the defect.", "Mg_Si(+1) has more of the host's atoms off their sites than at -2, so its further carriers may be held by the rearranged host as much as by the defect.", "Mg_Si(+1) wasn't searched in full, and its shape wasn't carried to further charges or to pairs, so a pair's binding against it may be too weak.", "Mg_Si(0) has more of the host's atoms off their sites than at -2, so its further carriers may be held by the rearranged host as much as by the defect.", "Mg_Si(+2) has a state in which atoms of the host have joined or left their sites to take the further holes, which isn't counted. It would lie under the less positive charges for a Fermi level below 1.37 eV."]}, "run_times": ["search of many r²SCAN relaxations, four at a time, in the small cell, 13 runs (72 atoms): 383 to 2,566 s each on 16 vCPUs (AMD EPYC).", "r²SCAN relaxation, in the main cell, 66 runs: 29 to 272 s each on 8 vCPUs (AMD EPYC, Intel Xeon).", "HSE06 band edges, in the primitive cell (9 atoms): 14 s on 32 vCPUs (AMD EPYC).", "r²SCAN band edges, in the primitive cell, 2 runs (9 atoms): 5 to 16 s each on 32 vCPUs (AMD EPYC).", "HSE06 relaxation, in the main cell, 22 runs: 5 to 20 s each on one H100.", "r²SCAN relaxation, in the large cell: 27 s on 32 vCPUs (AMD EPYC).", "r²SCAN relaxation, in the large cell, 5 runs: 5 to 9 s each on one H100.", "PBE0 relaxation, in the main cell, 6 runs: 5 to 11 s each on one H100.", "PBE0 band edges, in the primitive cell (9 atoms): 12 s on 32 vCPUs (AMD EPYC)."]}